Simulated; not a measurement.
{"formula": "MgZnSe2", "space_group": "I-42d", "property": "pair of antisites", "of": {"defect": "Mg and Zn on each other's sites", "charge": 0}, "method": {"name": "r²SCAN+rVV10 supercell, relaxed in a fixed cell", "program": "dft", "known_error": "It wasn't checked against measurement; in our tests larger cells changed it by up to 0.52 eV, and may change it by more where the two atoms aren't neighbours or leave their sites."}, "notes": ["Two nearby atoms of unlike elements, from among Mg and Zn, were exchanged in a supercell of 64 atoms that repeats every 11.6 Å, and all atoms were relaxed in the fixed cell.", "Only the neutral defect was calculated, though in a crystal with a gap a charged one may cost less.", "The remaining notes are on the crystal's structure and ground state.", "The gap in r²SCAN+rVV10 is typically 20 to 30% too narrow, by our tests."], "structure": {"cell": {"a": 5.8, "c": 11.514}, "sites": [["Mg", "4a", 0, 0, 0], ["Zn", "4b", 0, 0, 0.5], ["Se", "8d", 0.2657, 0.25, 0.125]], "relaxed_in": "r²SCAN+rVV10", "starting_structure": "a calculated one from the Alexandria database"}, "values": {"energy_to_exchange_two_nearby_atoms_eV": 0.02}, "ground_state": {"method": "r²SCAN+rVV10", "program": "dft", "energy_above_hull_meV_per_atom": 25, "magnetic_order": "none"}, "notes_on_the_results": {"notes": ["The cheapest pair is Mg–Zn (4.10 Å), whose exchange takes 0.02 eV.", "The mean distance to the atoms that were nearest to each site goes from 2.56 to 2.46 Å with Zn on Mg's site (4 Se) and from 2.45 to 2.55 Å with Mg on Zn's site (4 Se).", "The crystal's gap in r²SCAN+rVV10 is 2.58 eV, and the swap leaves no level deep in it, and no free electrons or holes.", "A learned potential (PET-OMat) gave DFT its first guesses, and found no other low minimum by pushing the atoms around this pair, leaving aside any in which it goes back. Also relaxed: Mg–Zn (4.09 Å), at the same energy."]}, "run_times": {"this_property": ["The learned potential PET-OMat, relaxations of a supercell with an antisite pair (64 atoms, 2 defect positions): 33 s on 16 vCPUs (AMD EPYC).", "r²SCAN+rVV10 relaxation in a fixed cell, 3 runs (64 atoms, 9 k-points): from 47 s (3 steps) to 66 s (4 steps) on 16 vCPUs (AMD EPYC), summing to 2.8 min.", "r²SCAN+rVV10 single point, 6 runs (64 atoms): from 69 s (9 k-points, spin-polarised) to 81 s (16 k-points) on 16 vCPUs (AMD EPYC), summing to 7.6 min.", "r²SCAN+rVV10 single point, 2 runs (8 atoms): 7 s (72 k-points) and 9 s (128 k-points) on 4 vCPUs.", "Together these used 2.9 vCPU-hours.", "Its runs, timed or not, include those on the perfect crystal."]}}